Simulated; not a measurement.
{"material": "amorphous SiO₂/largely crystalline HfO₂ with an oxide layer of 75% Sn and 25% La", "family": "dipole layers between amorphous silica and largely crystalline hafnia", "design": {"dopant": "Sn", "codopant": "La", "share": 25}, "added_cations_1e14_per_cm2": {"La": 1.81, "Sn": 5.44}, "method": "Learned potentials made this structure. NEP89 quenched the two films, and PET-MAD relaxed them, and then, with every mass set to 25 u, melted the middle of the stack at 5000 K, held it at 3200 K for 4.5 ps, cooled it to 1400 K in 9 ps and then to 100 K, and relaxed it. r²SCAN at 500 eV (PAW, Γ point, dipole correction) then relaxed it for up to 12 steps, towards 0.12 eV/Å. Atoms tagged 0 stayed where the potentials put them, and those tagged 2 moved as one body. The undoped stacks' and crystalline oxides' values were calculated beforehand in the DFT code, with the same PAW files. A threshold shift is the vacuum step of a blank, which is the same stack with a layer of HfO₂, less this stack's.", "check_against_measurements": "This method missed its check: for six elements, differences between mean shifts were 0.32 V off, where 0.25 was allowed and predicting no change gives 0.44. That supports a large change's direction, and not its size. The other quantities are unchecked. No measured shift was compared for Sn.", "limits": "There is no silicon channel, gate metal or fixed charge, and the layer was put at the interface by hand. The potentials have no explicit long-range electrostatics. PET-MAD's energies favour large dipoles more than r²SCAN's do, so it probably exaggerates differences between layers. The slab's free faces can set its gap. The melt's height is fixed by an assumed volume for each oxide, which the added thickness mostly repeats.", "note": "This is one small glass. Its step scatters from glass to glass by 0.6 to 1.2 V, depending on the layer, so only the mean of many is a prediction. A state's shares are as the DFT code divides it among the atoms, and another division would give other shares.", "zero_of_the_shifts": "The blank only adds HfO₂ to HfO₂, which should shift nothing, yet its vacuum step lies 0.26 ± 0.05 V from that of the stack with no layer, for an unknown cause. So the zero of these shifts is unsure by about that much, and those from the blank were mostly more negative than the measured ones. This layer's mean shift is negative from the blank and positive from the stack with no layer, so the calculation doesn't show which way it moves a threshold.", "threshold_shift_of_all_cells_V": {"mean": -0.218, "standard_error": 0.074, "cells": 124, "mean_from_the_stack_with_no_layer": 0.048}, "r2SCAN": {"vacuum_step_hafnia_less_silica_eV": -1.723, "slab_gap_eV": 3.144, "highest_filled_state_shares": {"O": 0.95, "Si": 0.03, "Hf": 0.0, "Sn": 0.0, "La": 0.02}, "lowest_empty_state_shares": {"O": 0.61, "Si": 0.01, "Hf": 0.04, "Sn": 0.33, "La": 0.01}, "threshold_shift_V": 0.341, "largest_force_left_eV_per_angstrom": 0.045, "dopants": {"La": {"effective_coordination_number": 4.3, "oxygen_bond_angstrom": 2.379, "share_of_its_oxygens_on_Si": 0.44, "share_of_its_oxygens_on_Hf": 0.44}, "Sn": {"effective_coordination_number": 5.18, "oxygen_bond_angstrom": 2.032, "share_of_its_oxygens_on_Si": 0.09, "share_of_its_oxygens_on_Hf": 0.7}}, "Si_O_Si_bridges": 45, "oxygens_on_one_Si": 6, "O_O_bonds": 0}, "structure_from_the_learned_potentials": {"cell_angstrom": [10.5, 10.5, 29.0], "elements": "O O O O O O O O Si O Si O O O Si O Si O O Si O Si O O Si Si Si O O O Si O O O Si O Si O O O Si O O O O O O O O Si Si Si Si O Si O O O O Si O O Si O Si O Si O O O Si Si Hf O O Hf Hf O O O O Hf O O O O O Hf O Hf O O O O Hf O O Hf O Hf O Hf O O O O O O Hf O O O O Hf Hf Hf O Hf O O Hf O O O Hf O Hf O O O Hf Hf O O Hf O Hf O O O Hf O Hf O O Sn Sn O La Sn La Sn O O O Sn O Sn O O O O O O O O O", "tags": "00101010110110110010100000011110010101010110100010100010111100111010101121212222121221211112112121121212221122221211212211212212212211211112121111111111111111111111111", "positions_angstrom": [[5.346, 7.885, 5.404], [6.791, 5.822, 5.804], [6.942, 10.338, 10.39], [0.037, 2.566, 6.62], [7.882, 8.456, 12.078], [3.437, 4.273, 8.039], [9.9, 7.21, 13.409], [1.665, 0.792, 5.651], [3.838, 9.177, 12.467], [5.883, 5.316, 12.295], [1.586, 2.216, 6.414], [7.358, 4.84, 9.941], [2.705, 8.213, 11.752], [2.336, 8.826, 7.15], [8.06, 0.543, 9.44], [1.779, 3.74, 9.79], [7.77, 0.373, 6.252], [4.191, 5.452, 5.78], [4.223, 2.482, 18.164], [1.474, 7.513, 7.626], [8.093, 2.058, 9.999], [8.383, 5.905, 6.074], [7.542, 0.557, 7.848], [5.347, 9.317, 7.6], [9.937, 8.491, 5.864], [5.214, 8.133, 8.715], [2.143, 9.734, 5.789], [0.745, 5.52, 11.636], [3.442, 0.219, 12.058], [3.971, 8.115, 9.639], [10.307, 0.26, 11.404], [5.153, 6.782, 7.799], [8.458, 3.424, 7.939], [1.116, 1.257, 11.124], [2.932, 2.97, 8.854], [2.284, 9.983, 9.807], [5.375, 6.476, 6.202], [9.185, 1.149, 12.232], [8.534, 5.994, 7.699], [7.534, 1.081, 15.658], [9.028, 3.075, 6.441], [3.764, 5.294, 17.926], [10.029, 5.026, 9.355], [8.937, 9.77, 5.953], [3.774, 8.791, 14.034], [9.098, 7.178, 5.327], [3.725, 9.862, 5.348], [1.899, 6.135, 6.847], [9.533, 10.426, 9.933], [8.52, 4.809, 8.809], [6.691, 8.898, 11.076], [2.922, 4.879, 6.608], [5.168, 9.394, 5.971], [10.449, 7.977, 7.318], [8.34, 7.837, 13.525], [0.84, 8.941, 5.085], [6.478, 7.979, 9.742], [10.023, 3.341, 11.257], [8.689, 9.02, 14.621], [0.476, 4.375, 10.469], [6.382, 10.398, 5.538], [2.355, 1.893, 7.8], [2.502, 8.417, 10.145], [3.525, 1.936, 9.994], [8.681, 2.464, 11.453], [8.192, 1.866, 5.744], [2.614, 0.775, 10.752], [2.261, 3.598, 5.816], [1.565, 7.436, 9.26], [8.988, 4.465, 5.589], [10.013, 5.742, 12.697], [7.226, 4.841, 11.592], [3.877, 2.461, 23.49], [1.487, 7.792, 20.289], [2.588, 4.214, 23.86], [5.522, 7.886, 18.322], [1.212, 4.213, 22.39], [0.09, 9.463, 22.094], [7.869, 5.956, 21.9], [7.864, 9.458, 21.899], [9.044, 8.926, 17.936], [3.874, 9.461, 23.491], [4.003, 7.553, 19.662], [5.343, 5.962, 22.092], [5.028, 7.711, 23.911], [1.834, 1.919, 17.9], [2.616, 9.461, 21.908], [5.455, 4.224, 18.477], [4.06, 7.418, 16.578], [0.17, 0.737, 18.155], [6.197, 8.662, 16.192], [7.834, 7.71, 23.852], [1.592, 2.176, 14.884], [7.271, 6.861, 14.185], [1.211, 7.714, 22.392], [6.68, 7.822, 20.164], [2.583, 0.711, 23.862], [2.719, 9.46, 19.789], [9.215, 0.629, 19.628], [3.88, 5.961, 23.488], [6.754, 0.778, 20.293], [6.463, 4.213, 22.385], [6.74, 2.379, 18.209], [10.274, 7.714, 23.915], [5.03, 4.212, 23.913], [2.586, 7.714, 23.864], [2.582, 10.356, 15.869], [1.465, 0.777, 20.233], [9.122, 9.461, 23.483], [2.62, 5.965, 21.907], [0.092, 2.464, 22.094], [5.338, 9.463, 22.095], [4.069, 4.145, 20.123], [9.124, 2.462, 23.484], [5.386, 0.749, 18.727], [8.011, 9.789, 16.328], [5.026, 0.712, 23.915], [2.816, 2.406, 19.775], [7.832, 0.714, 23.848], [10.273, 0.712, 23.912], [0.144, 7.731, 18.531], [4.16, 9.568, 18.221], [7.835, 4.215, 23.861], [6.73, 4.185, 20.149], [6.456, 0.713, 22.383], [7.866, 2.47, 21.9], [8.115, 9.406, 19.815], [0.095, 5.964, 22.099], [10.277, 4.211, 23.914], [3.982, 0.714, 20.132], [1.209, 0.713, 22.39], [9.124, 5.96, 23.486], [9.69, 2.62, 18.21], [1.466, 4.047, 20.059], [6.458, 7.713, 22.382], [9.259, 7.703, 20.117], [2.958, 5.835, 19.848], [6.46, 6.077, 18.356], [4.996, 0.731, 16.546], [2.618, 2.459, 21.908], [8.035, 6.008, 19.758], [5.34, 2.463, 22.095], [8.171, 2.487, 19.742], [9.194, 4.279, 20.046], [1.097, 4.495, 16.676], [0.095, 4.389, 18.497], [1.297, 4.064, 14.737], [8.569, 5.685, 11.991], [5.403, 5.751, 14.489], [2.396, 6.219, 16.639], [0.668, 9.357, 14.651], [4.297, 9.334, 15.922], [7.534, 3.327, 12.181], [9.39, 6.007, 18.183], [1.439, 6.088, 18.529], [6.147, 2.368, 15.962], [10.024, 0.161, 16.377], [3.053, 1.778, 16.241], [0.961, 7.603, 16.44], [0.299, 9.62, 12.389], [6.176, 4.286, 16.402], [4.367, 2.812, 15.108], [5.351, 8.913, 11.981], [6.732, 9.692, 18.321], [1.249, 9.488, 18.408], [10.178, 4.621, 13.863], [2.765, 5.435, 14.784]]}, "structure_after_r2SCAN": {"cell_angstrom": [10.5, 10.5, 29.0], "elements": "O O O O O O O O Si O Si O O O Si O Si O O Si O Si O O Si Si Si O O O Si O O O Si O Si O O O Si O O O O O O O O Si Si Si Si O Si O O O O Si O O Si O Si O Si O O O Si Si Hf O O Hf Hf O O O O Hf O O O O O Hf O Hf O O O O Hf O O Hf O Hf O Hf O O O O O O Hf O O O O Hf Hf Hf O Hf O O Hf O O O Hf O Hf O O O Hf Hf O O Hf O Hf O O O Hf O Hf O O Sn Sn O La Sn La Sn O O O Sn O Sn O O O O O O O O O", "tags": "00101010110110110010100000011110010101010110100010100010111100111010101121212222121221211112112121121212221122221211212211212212212211211112121111111111111111111111111", "positions_angstrom": [[5.346, 7.885, 5.404], [6.791, 5.822, 5.804], [6.859, 10.412, 10.34], [0.037, 2.566, 6.62], [7.916, 8.621, 11.985], [3.437, 4.273, 8.039], [9.905, 7.382, 13.269], [1.665, 0.792, 5.651], [3.819, 9.23, 12.38], [5.875, 5.451, 12.174], [1.586, 2.216, 6.414], [7.328, 4.831, 9.896], [2.695, 8.238, 11.712], [2.336, 8.826, 7.15], [8.002, 0.619, 9.426], [1.786, 3.753, 9.802], [7.77, 0.373, 6.252], [4.191, 5.452, 5.78], [4.304, 2.958, 17.843], [1.474, 7.513, 7.626], [8.021, 2.118, 10.033], [8.383, 5.905, 6.074], [7.542, 0.557, 7.848], [5.347, 9.317, 7.6], [9.937, 8.491, 5.864], [5.214, 8.133, 8.715], [2.143, 9.734, 5.789], [0.737, 5.559, 11.629], [3.416, 0.265, 11.991], [3.964, 8.141, 9.626], [10.292, 0.336, 11.282], [5.153, 6.782, 7.799], [8.458, 3.424, 7.939], [1.103, 1.326, 11.004], [2.932, 2.97, 8.854], [2.265, 9.999, 9.757], [5.375, 6.476, 6.202], [9.192, 1.186, 12.19], [8.534, 5.994, 7.699], [7.601, 1.492, 15.231], [9.028, 3.075, 6.441], [3.796, 5.686, 17.605], [10.03, 5.03, 9.351], [8.937, 9.77, 5.953], [3.722, 8.92, 13.952], [9.098, 7.178, 5.327], [3.725, 9.862, 5.348], [1.899, 6.135, 6.847], [9.487, 10.514, 9.854], [8.52, 4.809, 8.809], [6.676, 8.968, 11.027], [2.922, 4.879, 6.608], [5.168, 9.394, 5.971], [10.449, 7.977, 7.318], [8.389, 8.052, 13.438], [0.84, 8.941, 5.085], [6.481, 8.002, 9.733], [10.01, 3.382, 11.265], [8.758, 9.292, 14.458], [0.48, 4.395, 10.47], [6.382, 10.398, 5.538], [2.355, 1.893, 7.8], [2.485, 8.436, 10.109], [3.555, 1.947, 9.968], [8.659, 2.526, 11.465], [8.192, 1.866, 5.744], [2.596, 0.805, 10.678], [2.261, 3.598, 5.816], [1.56, 7.428, 9.256], [8.988, 4.465, 5.589], [9.948, 5.898, 12.604], [7.219, 4.916, 11.532], [3.91, 2.962, 23.158], [1.514, 8.321, 19.97], [2.621, 4.715, 23.528], [5.585, 8.361, 18.014], [1.244, 4.714, 22.059], [0.122, 9.964, 21.762], [7.902, 6.457, 21.568], [7.897, 9.959, 21.567], [9.101, 9.384, 17.643], [3.907, 9.962, 23.159], [4.043, 8.032, 19.345], [5.375, 6.463, 21.761], [5.061, 8.212, 23.58], [1.933, 2.37, 17.56], [2.648, 9.962, 21.576], [5.532, 4.693, 18.133], [4.07, 7.88, 16.423], [0.245, 1.233, 17.847], [6.224, 9.105, 15.922], [7.866, 8.211, 23.52], [1.768, 2.63, 14.539], [7.313, 7.102, 14.11], [1.244, 8.215, 22.06], [6.725, 8.323, 19.838], [2.616, 1.212, 23.53], [2.768, 9.953, 19.463], [9.271, 1.11, 19.307], [3.912, 6.462, 23.156], [6.806, 1.277, 19.969], [6.496, 4.713, 22.054], [6.839, 2.824, 17.858], [10.307, 8.215, 23.584], [5.063, 4.712, 23.581], [2.618, 8.215, 23.532], [2.688, 10.841, 15.522], [1.503, 1.272, 19.893], [9.155, 9.962, 23.151], [2.652, 6.466, 21.575], [0.125, 2.964, 21.762], [5.371, 9.964, 21.764], [4.14, 4.62, 19.822], [9.157, 2.963, 23.152], [5.455, 1.235, 18.41], [8.065, 10.244, 16.045], [5.058, 1.213, 23.583], [2.88, 2.89, 19.446], [7.865, 1.215, 23.516], [10.305, 1.213, 23.58], [0.203, 8.218, 18.244], [4.227, 10.068, 17.92], [7.868, 4.715, 23.529], [6.789, 4.656, 19.806], [6.488, 1.214, 22.051], [7.899, 2.971, 21.568], [8.175, 9.894, 19.498], [0.128, 6.465, 21.767], [10.31, 4.711, 23.582], [4.034, 1.214, 19.813], [1.242, 1.214, 22.058], [9.157, 6.461, 23.154], [9.766, 3.111, 17.921], [1.524, 4.529, 19.744], [6.491, 8.214, 22.05], [9.303, 8.183, 19.822], [3.043, 6.295, 19.541], [6.506, 6.557, 18.04], [5.088, 1.195, 16.223], [2.65, 2.96, 21.577], [8.086, 6.493, 19.437], [5.372, 2.964, 21.763], [8.234, 2.966, 19.421], [9.25, 4.77, 19.748], [1.155, 4.926, 16.432], [0.147, 4.883, 18.211], [1.299, 4.474, 14.502], [8.538, 5.816, 11.858], [5.35, 6.097, 14.262], [2.439, 6.657, 16.369], [0.738, 9.716, 14.454], [4.339, 9.76, 15.685], [7.546, 3.434, 12.206], [9.445, 6.487, 17.878], [1.502, 6.577, 18.254], [6.277, 2.811, 15.625], [10.05, 0.639, 16.096], [3.188, 2.251, 15.916], [1.003, 8.032, 16.158], [0.333, 9.675, 12.204], [6.267, 4.719, 16.124], [4.504, 3.293, 14.783], [5.346, 8.937, 11.96], [6.81, 10.198, 17.99], [1.322, 9.97, 18.061], [10.037, 4.831, 13.83], [2.729, 5.874, 14.509]]}, "run_times": ["melt and quench of 2 cells with the learned potential PET-MAD, 64 runs (167 atoms): 2,199 to 6,487 s each on 4 vCPUs (AMD EPYC, Intel Xeon).", "r²SCAN relaxation, 127 runs (167 atoms): 126 to 1,233 s each on 16 vCPUs (AMD EPYC, Intel Xeon).", "HSE06 single point, 4 runs (167 atoms): 661 to 1,401 s each on 16 vCPUs (AMD EPYC, Intel Xeon)."]}